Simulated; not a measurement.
{"formula": "Eu3HgO", "space_group": "Pm-3m", "property": "optical response and colour of a metal", "method": {"name": "r²SCAN+rVV10", "program": "dft", "known_error": "In our tests on 21 metals, its reflectance near 633 nm missed the measured one by 4 percentage points in the median, but by 19 to 28 in copper, TiN and AuAl₂, and in an earlier test by 38 in VN."}, "notes": ["The spectrum is that of independent particles, without local fields or spin–orbit coupling. The free electrons' damping isn't calculated, but taken as 0.1 eV. The transitions between bands are smeared by 0.1 eV, and their lifetimes, which would smooth peaks and dips, are left out.", "A reflectance is a flat surface's at normal incidence, and the colour is that of its mirror reflection in daylight. They and ε are means over polarisations. The film is free-standing and has that mean ε, and the sunlight is AM1.5G. The sphere is far smaller than the wavelength, and a value for a range is a mean over photon energy. The dip is the lowest clear local minimum from 390 to 750 nm, and its place is only rough.", "These are the figures of the magnetic order that is given, and can change much with that order. The plasma energy and colour can be far off if the moments are false. r²SCAN+rVV10 misplaces the f levels of Eu, so the transitions from or to them are unreliable.", "The lowest plasmon is taken as the first energy at which ε₁ rises through zero with an ε₂ under 2, or under 5 if that zero is sharp. The strongest peak of energy loss can lie far higher. Over 8 eV ε₁ often grazes zero, so the plasmon can be many eV wide, and another zero could have counted. Its energy hasn't been tested against measurement.", "The remaining notes are on the crystal's structure and ground state.", "r²SCAN puts Eu's filled 4f levels too high, which narrows the gap of a compound of divalent Eu or closes it, and its volume can be 5% too small. It also binds trivalent Eu too weakly, by about 0.6 eV for each Eu atom beyond its usual error, in our test against measurement."], "caution": "The crystal's structure or ground state is in some doubt; see the notes after the results.", "structure": {"cell": {"a": 4.966}, "sites": [["Eu", "3c", 0, 0.5, 0.5], ["Hg", "1a", 0, 0, 0], ["O", "1b", 0.5, 0.5, 0.5]], "relaxed_in": "r²SCAN+rVV10", "starting_structure": "a calculated one from the Alexandria database"}, "values": {"unscreened_plasma_energy_of_free_electrons_eV": 2.92, "lowest_plasmon_eV": 8.34, "interband_onset_eV": null, "reflectance_percent": {"450 nm": 39, "550 nm": 46, "633 nm": 40, "650 nm": 40}, "permittivity_at_633_nm": {"ε1": 1.1, "ε2": 10}, "dip_in_reflectance": {"wavelength_nm": 650, "reflectance_percent": 40}, "interband_ε2": {"0.5 eV": 36, "0.75 eV": 41, "1 eV": 17, "1.25 eV": 14, "1.5 eV": 11, "2 eV": 10, "3 eV": 5.3, "5 eV": 6.2}, "colour_CIELAB": {"L*": 73, "a*": -7, "b*": 6, "C*": 9}, "sunlight_absorbed_by_an_opaque_piece_percent": 50, "daylight_through_a_10_nm_film_percent": 40, "absorption_of_a_small_sphere_in_water_um2_per_um3": {"400 to 700 nm": 31, "700 to 1350 nm": 11}, "mean_interband_ε2_from_800_to_2500_nm": 23}, "ground_state": {"method": "r²SCAN+rVV10", "program": "dft", "energy_above_hull_meV_per_atom": 11, "magnetic_order": "ferromagnetic"}, "notes_on_the_results": {"notes": ["The mean ε₁ first rises through zero at 1.85 eV, but with an ε₂ of 9.5 that is too damped to count as a plasmon. The lowest zero that is sharp, or has little loss, is the plasmon at 8.34 eV.", "Up to 8 eV, the mean ε₂ of the transitions between bands has a local peak of 6.7 at 5.1 eV. It is already over 1 at 0.3 eV, the lowest energy that is looked at, so no onset is given. A clear window, in which it stays under 1 just above the plasmon, is looked for only where the plasmon lies under 5 eV.", "Between 0.5 and 5 eV, a small sphere of it in water absorbs with its most prominent peak at 3.48 eV, where its cross-section for each volume is 53 μm² per μm³ and ε is −0.08 + 4.3i. The sphere's plasmon needs ε₁ near −3.5 and a small ε₂.", "The remaining notes are on the crystal's structure and ground state.", "r²SCAN+rVV10 can choose the wrong magnetic order in a metal."]}, "run_times": {"this_property": ["r²SCAN+rVV10 single point with independent-particle optics (5 atoms, 1,024 k-points, 123 bands, k·p interpolation between the k-points, spin-polarised): 65 s on 4 vCPUs (AMD EPYC)."]}}